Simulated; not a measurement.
{"step": "SiO* → O* + Si*", "face": "Mo₅Si₃(110)", "about": "Part of a network of reactions for the thermal atomic layer deposition of Mo5Si3 on itself. The slab was cut from the crystal at rev-vdW-DF2's lattice (a = 9.661, c = 4.905 Å), and is 6.8 Å thick, with its lowest 39% of atoms held and Si outermost. In rev-vdW-DF2 it had the lowest surface energy of 18 endings of 3 low-index faces that aren't polar, each in its smallest cell, at chemical potentials midway between those of the film's equilibria with its two neighbouring solids. In rev-vdW-DF2's tests of this slab with Cl, CO and an adatom, a finer k-mesh than the energies' moved an energy of adsorption by up to 0.01 eV (0.7%), a wider cell (where the site was the same) by 0.010 eV (0.5%), and more held layers by 0.11 eV (5.8%), where the percentages are of those energies' mean size.", "method": "Plane-wave PAW DFT in our DFT code. rev-vdW-DF2 made the structures and vibrations, from starts that learned potentials proposed, and r²SCAN+rVV10, optB88-vdW and RPBE are single points on those structures. optB88-vdW is close kin to rev-vdW-DF2, so their agreement shows little, and RPBE has no dispersion, so it binds large fragments too weakly. A star marks what is adsorbed. Each fragment is alone in its cell on a clean face, where a film that grows is crowded and rough. Energies are electronic, with no zero-point energy unless they say so. The slab is Mo30Si24, with its lowest 21 atoms held, in a cell of 1.01 nm² by 22.5 Å, with a dipole correction. Its k-mesh is 2×2 shifted for structures and 3×3 for energies, which are extrapolated from a Gaussian smearing of 0.2 eV. Each energy had a search for lower electronic states. rev-vdW-DF2's also tested for a magnet, and the other methods have spin only where it found one. Wavenumbers are with the slab held still, so by the reduced mass the stretch of a bond to one of its atoms is too low, by up to about half where that atom is much the lighter. Reactants and products are each at their lowest found, and apart, from runs that aren't among those timed here. Free molecules and solids were relaxed in rev-vdW-DF2 too, in cells and meshes of their own, and each method has one cutoff for them and the slab. Atoms count as bonded within 1.22 times the sum of their covalent radii plus 0.1 Å, and hollows of different stacking aren't told apart.", "search": "The learned potential PET-MAD began 18 scans and 40 guesses with the bonds half made, and refined the lowest, which it also tried at 24 other places. Another learned potential climbed from 32 copies of the lowest tops. DFT tried 2 of the lowest paths, and a lower one may exist. Moves between sites and conformers are taken to be faster than the step. One calculator jumped between all these structures, which is the likely cause of any warning on its trajectory's energy.", "known_errors": ["Against 15 barriers of small molecules on Ru, Rh, Ir and NiAl, derived from measurements (three are those of functionals that match molecular beams, one of them RPBE), the mean absolute error was 0.41 eV (46% of the mean size) in rev-vdW-DF2, 0.50 (55%) in r²SCAN+rVV10, 0.35 (39%) in optB88-vdW and 0.16 (18%) in RPBE. On average rev-vdW-DF2 put the 7 from the gas 0.56 eV (77%) too low, the 5 splittings on the surface 0.29 eV (31%) too low and the 3 recombinations 0.28 eV (22%) too high. In rev-vdW-DF2, 29 differences between them of over 0.2 eV (0.87 on average) were 58% off, and 86% had the right sign. So rev-vdW-DF2 missed our pass mark (0.2 eV and 25%, with differences under 50% off and 85% right in sign). RPBE met it. Trends between faces are barely tested. No measured case had a halogen, a precursor or a large ligand, or was on Mo or a silicide.", "No measured case had B, Si, P, a bare cluster or a C–C scission, and the error in an energy of formation grows with each atom.", "A random 162 steps were searched again on PET-MAD alone, about three times as hard and from another seed. In rev-vdW-DF2 its top was over 0.1 eV lower (about 14% of a typical barrier) in 24, and that much higher in 11. Only 10 of the lower ones were converged saddles that lead to the products, and those were at most 0.5 eV lower.", "As a test of the program alone, VASP made r²SCAN+rVV10 single points on the same structures for 1099 steps of smaller fragments without spin. Its barriers differed from our DFT code's by a mean 0.004 eV (0.6% of their mean size), and by at most 0.03."], "outcome": "The top is a saddle that was converged on DFT's forces, with a negative curvature along its mode. DFT relaxations from its two sides gave the structures before and after it. Those could stop at 0.05 eV/Å, so either may be a shelf and no true minimum.", "top_above_the_reactants_eV": {"rev-vdW-DF2": 0.41, "r²SCAN+rVV10": 0.44, "optB88-vdW": 0.46, "RPBE": 0.33, "range": "0.13 eV, 32% of their mean size (0.05 eV without RPBE)"}, "top_above_the_free_molecule_eV": {"rev-vdW-DF2": -1.91, "r²SCAN+rVV10": -2.18, "optB88-vdW": -1.79, "RPBE": -1.33, "range": "0.85 eV, 47% of their mean size (0.39 eV without RPBE)", "signs": "agree"}, "reaction_energy_eV": {"rev-vdW-DF2": -0.19, "r²SCAN+rVV10": -0.29, "optB88-vdW": -0.12, "RPBE": -0.26, "range": "0.17 eV, 79% of their mean size (0.17 eV without RPBE)", "signs": "agree"}, "rates": {"about": "By transition-state theory, at kT/h over the highest in free energy of the top and the two sides, with no tunnelling, diffusion or count of equivalent paths. Where two fragments meet, a constant is per site, and is to be multiplied by both coverages. The adsorbate's atoms vibrate harmonically on a rigid slab, with imaginary modes and those under 50 cm⁻¹ raised to that, which understates the entropy of what is loosely bound.", "°C": [200, 300, 400], "forward": {"rev-vdW-DF2_zero_point_change_to_the_top_eV": -0.03, "rev-vdW-DF2_prefactor_over_the_top_at_300_°C_per_s": "6.0e+12", "log10_rate_constant_per_s": {"rev-vdW-DF2": [8.7, 9.4, 10.0], "r²SCAN+rVV10": [8.3, 9.1, 9.7], "optB88-vdW": [8.2, 9.0, 9.6], "RPBE": [9.6, 10.1, 10.6], "range": [1.4, 1.1, 1.0], "range_without_RPBE": [0.5, 0.4, 0.4]}}, "backward": {"rev-vdW-DF2_zero_point_change_to_the_top_eV": -0.02, "rev-vdW-DF2_prefactor_over_the_top_at_300_°C_per_s": "6.5e+12", "log10_rate_constant_per_s": {"rev-vdW-DF2": [6.7, 7.8, 8.6], "r²SCAN+rVV10": [5.2, 6.5, 7.5], "optB88-vdW": [6.9, 8.0, 8.7], "RPBE": [6.8, 7.8, 8.6], "range": [1.7, 1.5, 1.2], "range_without_RPBE": [1.7, 1.5, 1.2]}}, "from_the_gas": {"about": "Of an ideal gas that is trapped at every collision, and then either leaves or takes this step, on 15 sites a nm².", "collisions_per_site_and_s_at_10_Pa": [12000.0, 11000.0, 10000.0], "log10_chance_per_collision": {"rev-vdW-DF2": [0.0, 0.0, 0.0], "r²SCAN+rVV10": [0.0, 0.0, 0.0], "optB88-vdW": [0.0, 0.0, 0.0], "RPBE": [0.0, 0.0, 0.0], "range": [0.0, 0.0, 0.0], "range_without_RPBE": [0.0, 0.0, 0.0]}}}, "in_rev-vdW-DF2": {"apart": {"SiO*": "O to 2 Mo; Si to 1 Mo and 2 Si", "O*": "O to 2 Mo and 1 Si", "Si*": "Si to 3 Mo and 3 Si"}, "along_the_path": {"before": {"eV_against_the_top_on_the_structures_mesh": -0.38, "parting_O1–Si2_Å": 1.73, "bonded": "O to 2 Mo; Si to 1 Mo and 2 Si"}, "top": {"eV_against_the_top_on_the_structures_mesh": 0.0, "parting_O1–Si2_Å": 2.3, "bonded": "O to 2 Mo; Si to 2 Mo and 3 Si"}, "after": {"eV_against_the_top_on_the_structures_mesh": -0.65, "parting_O1–Si2_Å": 3.96, "bonded": "O to 2 Mo and 1 Si; Si to 3 Mo and 3 Si"}}, "at_the_top": {"bonds_to_the_slab_Å": {"O1–Mo(s)": [1.98, 1.99], "Si2–Si(s)": [2.4, 2.48, 2.69], "Si2–Mo(s)": [2.9, 3.05]}, "bader_charge_e": -0.71, "bader_charges_e": {"O1": -1.04, "Si2": 0.33}, "work_function_eV": {"clean": 4.92, "with_it": 4.93}, "d_band_centre_of_the_bonded_atoms_when_clean_eV": -0.35, "largest_move_of_a_slab_atom_Å": 0.35, "wavenumbers_cm-1": "183i 178 235 260 337 512", "structure_Å": "O1 0.00 0.00 0.47; Si2 2.24 -0.30 0.88; Mo(s) 0.59 1.24 -0.95; Mo(s) -1.21 -0.81 -0.88; Mo(s) 3.10 0.25 -2.00; Si(s) 1.75 -1.76 -0.96; Si(s) 4.75 0.18 0.05; Si(s) 2.99 1.91 0.07"}}, "notes": ["No barrier was sought between the gas and its adsorbed state."], "run_times": ["a search for a fragment's poses with the learned potential PET-MAD (56 atoms): 88 s on 16 vCPUs (AMD EPYC).", "a search for a step's saddles with the learned potential PET-MAD (56 atoms): 647 s on 16 vCPUs (AMD EPYC).", "rev-vdW-DF2 search for a saddle and its ends in our DFT code, with the learned potential PET-MAD choosing the steps (56 atoms): 368 s on 16 vCPUs (AMD EPYC).", "rev-vdW-DF2 relaxation of a slab in our DFT code (54 atoms): 20 s on 16 vCPUs (AMD EPYC).", "rev-vdW-DF2 single point on a slab in our DFT code, with a search for lower electronic states, 3 runs (54 to 56 atoms): 14 to 160 s each on 16 vCPUs (AMD EPYC, Intel Xeon).", "r²SCAN+rVV10 single point on a slab in our DFT code, with a search for lower electronic states, 2 runs (54 to 56 atoms): 82 to 105 s each on 16 vCPUs (AMD EPYC, Intel Xeon).", "optB88-vdW single point on a slab in our DFT code, with a search for lower electronic states, 2 runs (54 to 56 atoms): 19 to 25 s each on 16 vCPUs (AMD EPYC).", "RPBE single point on a slab in our DFT code, with a search for lower electronic states, 2 runs (54 to 56 atoms): 16 to 21 s each on 16 vCPUs (AMD EPYC).", "searches for saddles and their ends with a learned potential, and not DFT (56 atoms): 16 s on one shared H100.", "rev-vdW-DF2 force constants of an adsorbate by finite differences in our DFT code (56 atoms): 135 s on 16 vCPUs (Intel Xeon)."]}